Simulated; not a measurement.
{"formula": "La2HfSe5", "space_group": "Pnma", "property": "surface energy and band edges", "of": {"face": "(0 0 1)", "termination": "2 Se, with Se at 0.12 Å beneath it as cut"}, "method": {"name": "r²SCAN on a slab", "program": "dft"}, "notes": ["The cut breaks 15.5 La–Se (3.10 to 3.64 Å) and 1.9 Hf–Se (2.86 Å) bonds per nm², for the two new faces together.", "The slab is bare and stoichiometric. A learned potential (PET-OMat) chose its cut and starting positions, from which r²SCAN relaxed it.", "The values leave out spin–orbit coupling.", "The remaining notes are on the crystal's structure and ground state.", "The gap in r²SCAN is typically 20 to 30% too narrow, by our tests."], "caution": "Some of these results are doubtful; see the notes after them.", "values": {"surface_energy_J_per_m2": null, "ionisation_energy_eV": null, "electron_affinity_eV": null}, "structure": {"cell": {"a": 12.05, "b": 8.554, "c": 7.77}, "sites": [["La", "8d", 0.1723, -0.0001, 0.0561], ["Hf", "4c", 0.0086, 0.25, 0.5728], ["Se", "4c", 0.0057, 0.25, 0.9414], ["Se", "4c", 0.1898, 0.25, 0.3593], ["Se", "4c", 0.2929, 0.25, 0.8399], ["Se", "8d", 0.0741, 0.5351, 0.6756]], "relaxed_in": "r²SCAN", "starting_structure": "a calculated one from the Materials Project", "slab": {"atoms": 64, "thickness_A": 15.5, "surface_cell": {"a": 8.55, "b": 12.05, "gamma": 90.0}}}, "ground_state": {"method": "r²SCAN", "program": "dft", "energy_above_hull_meV_per_atom": 0, "magnetic_order": "none"}, "notes_on_the_results": {"notes": ["More than 3.5 Å below the face, neighbouring atoms move 0.5 Å against each other as the slab relaxes, so it may no longer be a piece of this crystal. So its figures are unreliable, and none is given as a value."], "on_the_method": {"known_error": "None applies, since it gives no value."}}, "run_times": {"this_property": ["The learned potential PET-OMat, first guess at the structure, which DFT may not use (32 atoms): 11 s on 4 vCPUs (AMD EPYC).", "The learned potential PET-OMat, screening and relaxations of candidate slabs, 3 runs (at most 128 atoms): from 76 s (1 face) to 8.5 min (13 faces) on 16 vCPUs, summing to 11 min.", "r²SCAN relaxation in a fixed cell, 7 runs (cell with vacuum): from 22 s (32 atoms, 6 k-points, 4 steps) to 2.4 min (96 atoms, 4 k-points, 7 steps) on 16 vCPUs, summing to 8.0 min.", "r²SCAN single point, 7 runs (cell with vacuum): from 11 s (32 atoms, 9 k-points) to 59 s (96 atoms, 4 k-points) on 16 vCPUs (AMD EPYC), summing to 4.1 min.", "r²SCAN single point, 6 runs (32 atoms): from 25 s (4 k-points, cell with vacuum) to 50 s (9 k-points, cell with vacuum) on 4 vCPUs (AMD EPYC), summing to 3.5 min.", "r²SCAN single point with band energies, 3 runs (cell with vacuum): from 83 s (64 atoms, 9 k-points, bands at 16 k-points) to 3.4 min (96 atoms, 4 k-points, bands at 12 k-points) on 16 vCPUs, summing to 7.1 min.", "r²SCAN single point with band energies, 2 runs (32 atoms, bands at 1 k-point): 26 s (12 k-points) and 35 s (24 k-points) on 4 vCPUs (AMD EPYC).", "HSE06 single point (32 atoms, 12 k-points): 34 s on 32 vCPUs (AMD EPYC).", "HSE06 single point, 3 runs (cell with vacuum): from 68 s (32 atoms, 4 k-points) to 2.7 min (64 atoms, 2 k-points) on 16 vCPUs (AMD EPYC), summing to 5.0 min.", "Together these used 10 vCPU-hours.", "These runs were for 4 cuts of its faces together."]}}